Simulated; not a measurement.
{"formula": "CsYZnSe3", "space_group": "Cmcm", "property": "formation and cohesive energy", "units": {"formation energy": "eV per atom", "cohesive energy": "eV per atom"}, "notes": ["The measured volume is a single paper's, mostly at room temperature, and other papers' can differ from it by 1 or 2%.", "These energies are for 0 K, without zero-point motion, and without spin–orbit coupling unless their method names it.", "The starting structure is a measured one from the Crystallography Open Database, with 12 atoms in the primitive cell.", "A method without structure_from relaxed the crystal itself. Its time sums all of its runs on this crystal, with any search of magnetic orders. A method with structure_from starts from that ground state, whose runs its time leaves out, and so does one with relaxed_again_from, which then relaxes the crystal by its own method. Runs on elements and free atoms, which many crystals share, are mostly left out too. Machines differ, so like runs' times can differ severalfold. K-points are counted before symmetry."], "calculated": {"the local density approximation": [{"method": "LDA", "program": "our DFT code", "notes": ["Its PAW files were made for PBE, and in tests two programs' LDA formation energies typically differed by 0.01 eV per atom, and by 0.02 in oxides."], "values": {"formation energy": -1.447}, "volume_above_measured_percent": -6.8, "vCPU_hours": 0.1, "longest_run": "Our DFT code, LDA single point (12 atoms, 48 k-points, spin-polarised): 40 s on 4 vCPUs (Intel Xeon)"}], "GGAs": [{"method": "BLYP", "program": "our DFT code", "values": {"formation energy": -1.495}, "volume_above_measured_percent": 12.5, "vCPU_hours": 0.08, "longest_run": "Our DFT code, BLYP relaxation (12 atoms, 48 k-points, 6 steps): 24 s on 4 vCPUs (Intel Xeon)"}, {"method": "PBE", "program": "VASP 6.6.1", "values": {"formation energy": -1.439}, "volume_above_measured_percent": 4.9}, {"method": "PBE", "program": "our DFT code", "values": {"formation energy": -1.44}, "volume_above_measured_percent": 4.8, "vCPU_hours": 0.072, "longest_run": "Our DFT code, PBE relaxation (12 atoms, 48 k-points, 5 steps): 21 s on 4 vCPUs (Intel Xeon)"}, {"method": "PBEsol", "program": "our DFT code", "values": {"formation energy": -1.429}, "volume_above_measured_percent": -2.2, "vCPU_hours": 0.088, "longest_run": "Our DFT code, PBEsol single point (12 atoms, 120 k-points): 29 s on 4 vCPUs (Intel Xeon)"}, {"method": "PBEsol", "program": "VASP 6.6.1", "values": {"formation energy": -1.428}, "volume_above_measured_percent": -2.3}, {"method": "revPBE", "program": "our DFT code", "values": {"formation energy": -1.404}, "volume_above_measured_percent": 10.0, "vCPU_hours": 0.063, "longest_run": "Our DFT code, revPBE single point with band energies (12 atoms, 24 k-points, bands at 49 k-points): 19 s on 4 vCPUs (Intel Xeon)"}, {"method": "RPBE", "program": "our DFT code", "values": {"formation energy": -1.395}, "volume_above_measured_percent": 11.6, "vCPU_hours": 0.084, "longest_run": "Our DFT code, RPBE relaxation (12 atoms, 48 k-points, 6 steps): 23 s on 4 vCPUs (Intel Xeon)"}], "GGAs with dispersion forces": [{"method": "BEEF-vdW", "program": "VASP 6.6.1", "values": {"formation energy": -1.46}, "volume_above_measured_percent": 6.6}, {"method": "optB86b-vdW", "program": "VASP 6.6.1", "values": {"formation energy": -1.475}, "volume_above_measured_percent": -0.8}, {"method": "PBE+D3", "program": "our DFT code", "values": {"formation energy": -1.435}, "volume_above_measured_percent": -1.4, "vCPU_hours": 0.076, "longest_run": "Our DFT code, PBE+D3 relaxation (12 atoms, 48 k-points, 6 steps): 21 s on 4 vCPUs (Intel Xeon)"}, {"method": "rev-vdW-DF2", "program": "VASP 6.6.1", "values": {"formation energy": -1.463}, "volume_above_measured_percent": -0.5}, {"method": "revPBE+D3", "program": "our DFT code", "values": {"formation energy": -1.411}, "volume_above_measured_percent": -1.8, "vCPU_hours": 0.079, "longest_run": "Our DFT code, revPBE+D3 relaxation (12 atoms, 48 k-points, 6 steps): 24 s on 4 vCPUs (Intel Xeon)"}, {"method": "rVV10", "program": "VASP 6.6.1", "values": {"formation energy": -1.431}, "volume_above_measured_percent": 2.3}, {"method": "vdW-DF-cx", "program": "VASP 6.6.1", "values": {"formation energy": -1.46}, "volume_above_measured_percent": -2.0}, {"method": "vdW-DF2", "program": "VASP 6.6.1", "values": {"formation energy": -1.498}, "volume_above_measured_percent": 10.1}, {"method": "vdW-DF3-opt2", "program": "VASP 6.6.1", "values": {"formation energy": -1.461}, "volume_above_measured_percent": -1.3}], "meta-GGAs": [{"method": "LAK", "program": "VASP 6.6.1", "values": {"formation energy": -1.627}, "volume_above_measured_percent": 5.2, "notes_on_the_results": {"notes": ["Its formation energy is from bcc Cs (space group Im-3m), hcp Y (space group P6_3/mmc, ferromagnetic in LAK, unlike the real metal), hcp Zn (space group P6_3/mmc) and trigonal Se (space group P3_121)."]}}, {"method": "MS2", "program": "VASP 6.6.1", "values": {"formation energy": -1.512}, "volume_above_measured_percent": 1.5, "notes_on_the_results": {"notes": ["Its formation energy is from bcc Cs (space group Im-3m), hcp Y (space group P6_3/mmc, ferromagnetic in MS2, unlike the real metal), hcp Zn (space group P6_3/mmc) and trigonal Se (space group P3_121)."]}}, {"method": "revTPSS", "program": "VASP 6.6.1", "notes": ["In our tests this functional took one or more elements, which it isn't run on, to energies that seem too low by over 0.1 eV per atom. A compound could do the same."], "values": {"formation energy": -1.489}, "volume_above_measured_percent": 1.8}, {"method": "r²SCAN", "program": "our DFT code", "values": {"formation energy": -1.666, "cohesive energy": 3.98}, "volume_above_measured_percent": 2.4, "vCPU_hours": 0.093, "longest_run": "Our DFT code, r²SCAN single point (12 atoms, 120 k-points): 20 s on 4 vCPUs (Intel Xeon)", "notes_on_the_results": {"notes": ["Its formation energy is from bcc Cs (space group Im-3m), hcp Y (space group P6_3/mmc, ferromagnetic in r²SCAN, unlike the real metal; the moments lower it by about 40 meV per atom), hcp Zn (space group P6_3/mmc) and trigonal Se (space group P3_121)."]}}, {"method": "r²SCAN", "program": "VASP 6.6.1", "values": {"formation energy": -1.667, "cohesive energy": 3.98}, "volume_above_measured_percent": 2.4, "notes_on_the_results": {"notes": ["Its formation energy is from bcc Cs (space group Im-3m), hcp Y (space group P6_3/mmc, ferromagnetic in r²SCAN, unlike the real metal; the moments lower it by about 40 meV per atom), hcp Zn (space group P6_3/mmc) and trigonal Se (space group P3_121)."]}}, {"method": "r²SCAN", "program": "ABINIT 10.8.3", "values": {"formation energy": -1.665}, "volume_above_measured_percent": 2.7, "notes_on_the_results": {"notes": ["Its formation energy is from bcc Cs (space group Im-3m), hcp Y (space group P6_3/mmc, ferromagnetic in r²SCAN, unlike the real metal; the moments lower it by about 40 meV per atom), hcp Zn (space group P6_3/mmc) and trigonal Se (space group P3_121)."]}}, {"method": "r²SCAN+D3", "program": "our DFT code", "values": {"formation energy": -1.667}, "volume_above_measured_percent": -0.4, "vCPU_hours": 0.14, "longest_run": "Our DFT code, r²SCAN+D3 single point (12 atoms, 48 k-points, spin-polarised): 51 s on 4 vCPUs (Intel Xeon)", "notes_on_the_results": {"notes": ["Its formation energy is from bcc Cs (space group Im-3m), hcp Y (space group P6_3/mmc, ferromagnetic in r²SCAN+D3, unlike the real metal; the moments lower it by about 40 meV per atom), hcp Zn (space group P6_3/mmc) and trigonal Se (space group P3_121)."]}}, {"method": "r²SCAN+D4", "program": "our DFT code", "values": {"formation energy": -1.657}, "volume_above_measured_percent": 0.8, "vCPU_hours": 0.15, "longest_run": "Our DFT code, r²SCAN+D4 single point (12 atoms, 48 k-points, spin-polarised): 51 s on 4 vCPUs (Intel Xeon)", "notes_on_the_results": {"notes": ["Its formation energy is from bcc Cs (space group Im-3m), hcp Y (space group P6_3/mmc, ferromagnetic in r²SCAN+D4, unlike the real metal; the moments lower it by about 40 meV per atom), hcp Zn (space group P6_3/mmc) and trigonal Se (space group P3_121)."]}}, {"method": "r²SCAN+rVV10", "program": "our DFT code", "values": {"formation energy": -1.666, "cohesive energy": 4.15}, "volume_above_measured_percent": -0.7, "vCPU_hours": 0.18, "longest_run": "Our DFT code, r²SCAN+rVV10 single point with band energies (12 atoms, 48 k-points, bands at 49 k-points): 23 s on 16 vCPUs (Intel Xeon)", "notes_on_the_results": {"notes": ["Its formation energy is from bcc Cs (space group Im-3m), hcp Y (space group P6_3/mmc, ferromagnetic in r²SCAN+rVV10, unlike the real metal; the moments lower it by about 40 meV per atom), hcp Zn (space group P6_3/mmc) and trigonal Se (space group P3_121)."]}}, {"method": "SCAN", "program": "VASP 6.6.1", "values": {"formation energy": -1.621}, "volume_above_measured_percent": 1.6, "notes_on_the_results": {"notes": ["Its formation energy is from bcc Cs (space group Im-3m), hcp Y (space group P6_3/mmc, ferromagnetic in SCAN, unlike the real metal), hcp Zn (space group P6_3/mmc) and trigonal Se (space group P3_121)."]}}], "hybrid functionals": [{"method": "B3LYP", "program": "our DFT code", "values": {"formation energy": -1.674}, "volume_above_measured_percent": 9.5, "vCPU_hours": 0.43, "longest_run": "Our DFT code, B3LYP relaxation (12 atoms, 20 k-points, 6 steps): 45 s on 16 vCPUs (AMD EPYC)", "notes_on_the_results": {"notes": ["Its formation energy is from bcc Cs (space group Im-3m), hcp Y (space group P6_3/mmc, antiferromagnetic in the lowest state that our search found in B3LYP, unlike the real metal), hcp Zn (space group P6_3/mmc) and trigonal Se (space group P3_121)."]}}, {"method": "HSE06", "program": "our DFT code", "values": {"formation energy": -1.619}, "volume_above_measured_percent": 3.5, "vCPU_hours": 0.49, "longest_run": "Our DFT code, HSE06 relaxation (12 atoms, 20 k-points, 5 steps): 44 s on 16 vCPUs (AMD EPYC)", "notes_on_the_results": {"notes": ["Its formation energy is from bcc Cs (space group Im-3m), hcp Y (space group P6_3/mmc, ferromagnetic in the lowest state that our search found in HSE06, unlike the real metal; the moments lower it by about 50 meV per atom), hcp Zn (space group P6_3/mmc) and trigonal Se (space group P3_121)."]}}, {"method": "HSE06", "program": "VASP 6.6.1", "values": {"formation energy": -1.62}, "volume_above_measured_percent": 3.3, "notes_on_the_results": {"notes": ["Its formation energy is from bcc Cs (space group Im-3m), hcp Y (space group P6_3/mmc, ferromagnetic in the lowest state that our search found in HSE06, unlike the real metal; the moments lower it by about 50 meV per atom), hcp Zn (space group P6_3/mmc) and trigonal Se (space group P3_121)."]}}, {"method": "HSE06+D3", "program": "our DFT code", "values": {"formation energy": -1.659}, "volume_above_measured_percent": -4.6, "vCPU_hours": 0.48, "longest_run": "Our DFT code, HSE06 single point with band energies (12 atoms, 48 k-points, bands at 1 k-point): 38 s on 16 vCPUs (Intel Xeon)", "notes_on_the_results": {"notes": ["Its formation energy is from bcc Cs (space group Im-3m), hcp Y (space group P6_3/mmc, antiferromagnetic in the lowest state that our search found in HSE06+D3, unlike the real metal), hcp Zn (space group P6_3/mmc) and trigonal Se (space group P3_121)."]}}, {"method": "HSEsol", "program": "our DFT code", "values": {"formation energy": -1.632}, "volume_above_measured_percent": -1.3, "vCPU_hours": 3.0, "longest_run": "Our DFT code, HSEsol relaxation (12 atoms, 20 k-points, 6 steps): 7.3 min on 16 vCPUs (Intel Xeon)", "notes_on_the_results": {"notes": ["Its formation energy is from bcc Cs (space group Im-3m), hcp Y (space group P6_3/mmc, ferromagnetic in the lowest state that our search found in HSEsol, unlike the real metal), hcp Zn (space group P6_3/mmc) and trigonal Se (space group P3_121)."]}}, {"method": "PBE0", "program": "our DFT code", "values": {"formation energy": -1.635}, "volume_above_measured_percent": 3.3, "vCPU_hours": 0.51, "longest_run": "Our DFT code, PBE0 relaxation (12 atoms, 20 k-points, 5 steps): 50 s on 16 vCPUs (AMD EPYC)", "notes_on_the_results": {"notes": ["Its formation energy is from bcc Cs (space group Im-3m), hcp Y (space group P6_3/mmc, ferromagnetic in the lowest state that our search found in PBE0, unlike the real metal), hcp Zn (space group P6_3/mmc) and trigonal Se (space group P3_121)."]}}, {"method": "r²SCAN0", "program": "our DFT code", "values": {"formation energy": -1.774}, "volume_above_measured_percent": 2.2, "vCPU_hours": 0.44, "longest_run": "Our DFT code, r²SCAN0 single point with band energies (12 atoms, 48 k-points, bands at 1 k-point): 39 s on 16 vCPUs (AMD EPYC)", "notes_on_the_results": {"notes": ["Its formation energy is from bcc Cs (space group Im-3m), hcp Y (space group P6_3/mmc, antiferromagnetic in the lowest state that our search found in r²SCAN0, unlike the real metal), hcp Zn (space group P6_3/mmc) and trigonal Se (space group P3_121)."]}}, {"method": "r²SCANh", "program": "our DFT code", "values": {"formation energy": -1.713}, "volume_above_measured_percent": 2.3, "vCPU_hours": 0.56, "longest_run": "Our DFT code, r²SCANh relaxation (12 atoms, 20 k-points, 4 steps): 48 s on 16 vCPUs (Intel Xeon)", "notes_on_the_results": {"notes": ["Its formation energy is from bcc Cs (space group Im-3m), hcp Y (space group P6_3/mmc, ferromagnetic in the lowest state that our search found in r²SCANh, unlike the real metal; the moments lower it by about 75 meV per atom), hcp Zn (space group P6_3/mmc) and trigonal Se (space group P3_121)."]}}]}, "without_a_value": [{"methods": ["AM05 in VASP"], "why": "Our set-up doesn't run it."}, {"methods": ["optB88-vdW in VASP"], "why": "Our set-up doesn't run it."}, {"methods": ["r²SCAN-L in VASP"], "why": "Our set-up doesn't run it."}, {"methods": ["OFR2 in VASP"], "why": "Our set-up doesn't run it."}]}